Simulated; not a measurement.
{"formula": "Mg3HgTe4", "space_group": "P-43m", "property": "point defect", "of": {"defect": "Hg on Mg's site"}, "method": {"name": "HSE06 supercell at one k-point, with the atoms held where r²SCAN+rVV10 left them after a search in PBEsol, and corrected for its size", "program": "VASP 6.6.1, with our DFT code for the band gap and the permittivities, and pydefect 0.10.1 for the correction", "known_error": "This sort of defect wasn't checked systematically, but donors' levels deeper than 0.1 eV were 0.3 eV from measured ones on average, and anion vacancies' 0.5 eV."}, "notes": ["Charges from +2 to −2 were calculated, in a supercell of 48 atoms whose images lie 11.2 Å apart. There, at one mean-value k-point, away from Γ, VASP relaxed 14 defect structures with PBEsol, and then, with r²SCAN+rVV10, the best at each charge that the defect held. A relaxation stops, often at its first step in the second functional, once it is predicted to gain under 4 meV more in the first or 8 meV in the second, and that gain is counted. One that runs out of steps may have up to 50 meV left. The size correction (after Kumagai and Oba) uses a static permittivity of 10.0.", "An electron that might trap itself beside it wasn't sought. This Hg has no valence electron left to give once the defect's charge is 0, so at +2 the further holes are on the host's atoms. Only the nearest neighbours are listed, so longer bonds may be left out.", "The remaining notes are on the crystal's structure and ground state.", "The gap in r²SCAN+rVV10 is typically 20 to 30% too narrow, by our tests.", "With spin–orbit coupling a gap in r²SCAN+rVV10 is usually too narrow, so it needn't be nearer the real one than the gap without."], "caution": "Some of these results are doubtful; see the notes after them.", "values": {"host_band_gap_eV": 1.99, "stable_charges": [2, 0], "further_charges_may_be_stable": true, "transition_levels": [{"charges": "+2/0", "above_valence_band_eV": 0.08, "below_conduction_band_eV": 1.91}]}, "structure": {"cell": {"a": 6.459}, "sites": [["Mg", "3c", 0, 0.5, 0.5], ["Hg", "1a", 0, 0, 0], ["Te", "4e", 0.2538, 0.2538, 0.2538]], "relaxed_in": "r²SCAN+rVV10", "starting_structure": "a calculated one, made by putting other elements into a structure from the Materials Project or the Crystallography Open Database and relaxing it with the learned potential PET-OMat"}, "ground_state": {"method": "r²SCAN+rVV10", "program": "our DFT code", "energy_above_hull_meV_per_atom": 10, "magnetic_order": "none"}, "notes_on_the_results": {"notes": ["VASP then ran HSE06 on two of the defect's structures and on the perfect cell, with the atoms held. Those are the states that were stable in r²SCAN or might become so, and the hybrid hasn't tested any other charge. The valence-band top is the perfect cell's highest level, moved by r²SCAN's step from its k-point to the true top, and the gap of 2.0 eV is HSE06's by our DFT code. These values leave out spin–orbit coupling, which narrows the ground state's gap by 0.24 eV.", "As the Fermi level rises through the gap, the defect's charge goes from +2 to 0. (+2/0) lies 0.08 eV above the valence-band top and 1.91 eV below the conduction-band bottom. It takes more than one electron at once, and there the charge +1 lies at most 0.08 eV higher (which is what a free hole adds to the charge of 0), so the size of any negative U isn't known. No negative state was found to be stable in the gap.", "Counting from the valence-band top, the study from r²SCAN+rVV10's energies, in the same gap, has no level in the gap.", "At a charge of 0, it has 4 Te at 2.81 Å, where Mg had 4 Te at 2.78 Å. At a charge of +2, it has 4 Te at 2.69 to 3.18 Å, where Mg had 4 Te at 2.78 Å, and lies 1.0 Å off the site, and 2 Te atoms have moved 0.8 to 0.9 Å towards the defect's site, and two Te have formed a bond of 2.87 Å.", "That near the valence-band top, and at so high a charge, (+2/0) may not lie in the gap at all, given the error of the correction for the cell's size."]}, "run_times": {"this_property": ["Our DFT code, r²SCAN single point, 2 runs (8 atoms): 6 s (128 k-points) and 9 s (32 k-points) on 4 vCPUs (AMD EPYC).", "Our DFT code, r²SCAN single point with band energies, 3 runs (8 atoms): from 5 s (32 k-points, bands at 4 k-points) to 6 s (5×5×5 k-mesh, bands at 4 k-points) on 4 vCPUs, summing to 17 s.", "Our DFT code, HSE06 single point (8 atoms, 32 k-points): 12 s on 16 vCPUs (AMD EPYC).", "Our DFT code, r²SCAN DFPT Γ-point phonons, permittivity and Born charges with their ground state (8 atoms, 54 k-points, further k-points of its own for the field's response): 3.1 min on 4 vCPUs (Intel Xeon Platinum 8488C).", "pydefect, finite-size charge corrections, 14 runs: 2 to 3 s each on 4 vCPUs (AMD EPYC), summing to 31 s.", "Its runs, timed or not, include those on the perfect crystal, and the semilocal search for the defect's structures."]}}